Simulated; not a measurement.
{"formula": "Zr2BS", "space_group": "P6_3/mmc", "property": "orbital make-up of the electronic states", "method": {"name": "r²SCAN, with Löwdin's projections of the states", "program": "our DFT code", "known_error": "In our tests on 61 crystals, our DFT code and VASP agreed within 0.05 eV on a centre and 1 point on a share nine times in ten, but another choice of orbitals often changes a share by 10 to 60% of itself, and typically moves a centre by 0.1 eV, or by 0.3 for an early metal's d and 0.7 for a metal's p."}, "notes": ["Our DFT code projects the states on free atoms' orbitals, made orthogonal by Löwdin's method, and our own script averages over energy, so counts and shares are approximate.", "A shell's centre is the mean energy of the middle 80% of its filled states, over all its element's atoms, and its marks are the means around their 10% and 90% points. Its count includes its share of the bonds, so a formally empty shell has one too.", "Energies are from the Fermi level, and states are counted down to −17 eV. A shell may have gaps between its marks, so its centre is a mean and needn't be a level. Weight in a distant band can pull a mark far out, and the centre too.", "Densities of states are of both spins, and are converged to about 5%, except beside narrow peaks and in dips. Those at the Fermi level are averaged over about 0.1 eV, so beside a steep edge they take in its tail.", "The rest of the states lies in shells that aren't named, such as most elements' outer s, or in no orbital, as between the atoms. Most metals' empty p shells aren't projected on, so their neighbours' counts and shares take in part of that weight."], "structure": {"cell": {"a": 3.522, "c": 12.32}, "sites": [["Zr", "4f", "1/3", "2/3", 0.6051], ["B", "2a", 0, 0, 0], ["S", "2c", "1/3", "2/3", 0.25]], "relaxed_in": "r²SCAN", "starting_structure": "a calculated one from the Open Quantum Materials Database"}, "values": {"filled_shells": {"Zr 4d": {"electrons_per_atom": 2.9, "centre_eV": -2.76, "lower_mark_eV": -7.0, "upper_mark_eV": -0.6}, "B 2p": {"electrons_per_atom": 2.6, "centre_eV": -1.88, "lower_mark_eV": -3.3, "upper_mark_eV": -1.0}, "S 3p": {"electrons_per_atom": 4.6, "centre_eV": -4.78, "lower_mark_eV": -6.2, "upper_mark_eV": -3.0}}, "states_at_the_fermi_level_per_eV_per_atom": 0.4, "mean_states_per_eV_per_atom_in_ranges_from_the_fermi_level": {"−1.5 to 0 eV": 0.47, "−0.3 to 0 eV": 0.34, "0 to 0.3 eV": 0.47, "0 to 1.5 eV": 0.31}, "shares_at_the_fermi_level_percent": {"Zr 4d": 82, "B 2p": 9, "S 3p": 4, "the rest": 5}, "states_at_the_fermi_level_per_eV_per_atom_of_its_element": {"Zr 4d": 0.65, "B 2p": 0.14, "S 3p": 0.071}}, "ground_state": {"method": "r²SCAN", "program": "our DFT code", "energy_above_hull_meV_per_atom": 0, "magnetic_order": "none"}, "notes_on_the_results": {"notes": ["Within 1.5 eV of the Fermi level the density of states, per eV and atom and averaged over about 0.1 eV, is highest (1.28) at −1.45 eV. It stays above half of that from −2.03 to −1.18 eV, which reaches beyond those 1.5 eV. Within 1.5 eV of the Fermi level it is lowest (0.15) at +0.65 eV."]}, "run_times": {"this_property": ["Our DFT code, r²SCAN single point with density of states (8 atoms, 432 k-points, 2,646-point k-mesh for the density of states): 23 s on 4 vCPUs (AMD EPYC)."]}}